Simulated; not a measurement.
{"formula": "HoOs2Si2", "space_group": "I4/mmm", "property": "optical response and colour of a metal", "method": {"name": "r²SCAN", "program": "our DFT code", "known_error": "In our tests on 21 metals, its reflectance near 633 nm missed the measured one by 4 percentage points in the median, but by 19 to 28 in copper, TiN and AuAl₂, and in an earlier test by 38 in VN."}, "notes": ["The spectrum is that of independent particles, without local fields or spin–orbit coupling. The free electrons' damping isn't calculated, but taken as 0.1 eV. The transitions between bands are smeared by 0.1 eV, and their lifetimes, which would smooth peaks and dips, are left out.", "A reflectance is a flat surface's at normal incidence, and the colour is that of its mirror reflection in daylight. They and ε are means over polarisations. The film is free-standing and has that mean ε, and the sunlight is AM1.5G. The sphere is far smaller than the wavelength, and a value for a range is a mean over photon energy.", "The 4f electrons of Ho are held in the core, so every transition from or to them is missing.", "The lowest plasmon is taken as the first energy at which ε₁ rises through zero with an ε₂ under 2, or under 5 if that zero is sharp. The strongest peak of energy loss can lie far higher. Over 8 eV ε₁ often grazes zero, so the plasmon can be many eV wide, and another zero could have counted. Its energy hasn't been tested against measurement.", "The remaining notes are on the crystal's structure and ground state.", "Ho is calculated as trivalent, with its 4f electrons held in the core, so their moment and levels are left out. Its PAW file is pslibrary's, regenerated with an added f projector that was set by agreement with VASP.", "The ground state's values with spin–orbit coupling are our DFT code's without it, plus the changes that VASP finds in r²SCAN, since our DFT code can't add it with our PAW files that hold 4f electrons in the core."], "structure": {"cell": {"a": 4.154, "c": 9.572}, "sites": [["Ho", "2a", 0, 0, 0], ["Os", "4d", 0, 0.5, 0.25], ["Si", "4e", 0, 0, 0.3714]], "relaxed_in": "r²SCAN", "starting_structure": "a measured one from the Crystallography Open Database"}, "values": {"unscreened_plasma_energy_of_free_electrons_eV": 4.83, "least_unscreened_plasma_energy_over_polarisations_eV": 4.43, "polarisation_of_plasmon_and_onset": "along c", "lowest_plasmon_eV": 21.17, "interband_onset_eV": null, "reflectance_percent": {"450 nm": 36, "550 nm": 37, "633 nm": 40, "650 nm": 44}, "permittivity_at_633_nm": {"ε1": -0.1, "ε2": 7.7}, "interband_ε2": {"0.5 eV": 46, "0.75 eV": 33, "1 eV": 24, "1.25 eV": 18, "1.5 eV": 12, "2 eV": 7.1, "3 eV": 11, "5 eV": 10}, "plasmonic_quality_−ε1/ε2_at_633_nm": 0.01, "colour_CIELAB": {"L*": 67, "a*": 2, "b*": 1, "C*": 2}, "sunlight_absorbed_by_an_opaque_piece_percent": 47, "daylight_through_a_10_nm_film_percent": 46, "width_of_hyperbolic_range_eV": 0.0, "absorption_of_a_small_sphere_in_water_um2_per_um3": {"400 to 700 nm": 19, "700 to 1350 nm": 8.3}, "mean_interband_ε2_from_800_to_2500_nm": 25}, "ground_state": {"method": "r²SCAN", "program": "our DFT code", "energy_above_hull_meV_per_atom": 0, "magnetic_order_without_4f_moments": "none"}, "notes_on_the_results": {"notes": ["The free electrons' plasma energy is 4.83 eV (4.4 across c and 5.5 along c). The plasmon is given for light polarised along c, where the crystal conducts best. That polarisation's ε₁ first rises through zero at 2.39 eV, but with an ε₂ of 5.9 that is too damped to count as a plasmon. The lowest zero that is sharp, or has little loss, is the plasmon at 21.17 eV.", "Up to 8 eV, the mean ε₂ of the transitions between bands has local peaks of 12 at 2.9 eV, 11 at 4.6 eV and 10 at 6.2 eV. For light polarised along c, the ε₂ of the transitions between bands is already over 1 at 0.3 eV, the lowest energy that is looked at, so no onset is given. A clear window, in which it stays under 1 just above the plasmon, is looked for only where the plasmon lies under 5 eV.", "At 633 nm, by axis, ε is 1.8 + 8.0i across c and −4.0 + 7.2i along c. Depending on the polarisation, it reflects 35% across c and 52% along c, a contrast of 17 points.", "Between 0.5 and 5 eV, a small sphere of it in water absorbs with its most prominent peak at 1.95 eV, where its cross-section for each volume is 22 μm² per μm³ and ε is −4.1 + 7.2i for the polarisation that absorbs most. By 5 eV that cross-section has risen further, to 39. The sphere's plasmon needs ε₁ near −3.5 and a small ε₂.", "From 1.66 eV to 2.38 eV, ε₁ is negative for one polarisation and positive for another, and that is the widest of several such stretches. But to count as hyperbolic it has to be larger in size than ε₂ in both, and no such range is 0.05 eV wide. Within that stretch it comes nearest at 2.02 eV, where ε is 3.5 + 7.5i across c and −3.2 + 7.1i along c."]}, "run_times": {"this_property": ["Our DFT code, r²SCAN single point with independent-particle optics (5 atoms, 864 k-points, 41 empty bands): 1.9 min on 4 vCPUs (AMD EPYC)."]}}